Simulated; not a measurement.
{"material": "amorphous SiO₂/largely crystalline HfO₂ with an oxide layer of 75% Zr and 25% Mg", "family": "dipole layers between amorphous silica and largely crystalline hafnia", "design": {"dopant": "Mg", "codopant": "Zr", "share": 75}, "added_cations_1e14_per_cm2": {"Mg": 1.81, "Zr": 5.44}, "method": "Learned potentials made this structure. NEP89 quenched the two films, and PET-MAD relaxed them, and then, with every mass set to 25 u, melted the middle of the stack at 5000 K, held it at 3200 K for 4.5 ps, cooled it to 1400 K in 9 ps and then to 100 K, and relaxed it. r²SCAN at 500 eV (PAW, Γ point, dipole correction) then relaxed it for up to 12 steps, towards 0.12 eV/Å. Atoms tagged 0 stayed where the potentials put them, and those tagged 2 moved as one body. The undoped stacks' and crystalline oxides' values were calculated beforehand in the DFT code, with the same PAW files. A threshold shift is the vacuum step of a blank, which is the same stack with a layer of HfO₂, less this stack's.", "check_against_measurements": "This method missed its check: for six elements, differences between mean shifts were 0.32 V off, where 0.25 was allowed and predicting no change gives 0.44. That supports a large change's direction, and not its size. The other quantities are unchecked. No measured shift was compared for Zr.", "limits": "There is no silicon channel, gate metal or fixed charge, and the layer was put at the interface by hand. The potentials have no explicit long-range electrostatics. PET-MAD's energies favour large dipoles more than r²SCAN's do, so it probably exaggerates differences between layers. The slab's free faces can set its gap. The melt's height is fixed by an assumed volume for each oxide, which the added thickness mostly repeats.", "note": "This is one small glass. Its step scatters from glass to glass by 0.6 to 1.2 V, depending on the layer, so only the mean of many is a prediction. A state's shares are as the DFT code divides it among the atoms, and another division would give other shares.", "zero_of_the_shifts": "The blank only adds HfO₂ to HfO₂, which should shift nothing, yet its vacuum step lies 0.26 ± 0.05 V from that of the stack with no layer, for an unknown cause. So the zero of these shifts is unsure by about that much, and those from the blank were mostly more negative than the measured ones. This layer's mean shift is negative from the blank and positive from the stack with no layer, so the calculation doesn't show which way it moves a threshold.", "threshold_shift_of_all_cells_V": {"mean": -0.092, "standard_error": 0.061, "cells": 128, "mean_from_the_stack_with_no_layer": 0.173}, "r2SCAN": {"vacuum_step_hafnia_less_silica_eV": -1.224, "slab_gap_eV": 4.035, "highest_filled_state_shares": {"Si": 0.0, "O": 0.95, "Hf": 0.03, "Mg": 0.0, "Zr": 0.01}, "lowest_empty_state_shares": {"Si": 0.01, "O": 0.36, "Hf": 0.11, "Mg": 0.0, "Zr": 0.52}, "threshold_shift_V": -0.617, "largest_force_left_eV_per_angstrom": 0.052, "dopants": {"Mg": {"effective_coordination_number": 4.18, "oxygen_bond_angstrom": 2.072, "share_of_its_oxygens_on_Si": 0.78, "share_of_its_oxygens_on_Hf": 0.22}, "Zr": {"effective_coordination_number": 5.04, "oxygen_bond_angstrom": 2.073, "share_of_its_oxygens_on_Si": 0.48, "share_of_its_oxygens_on_Hf": 0.44}}, "Si_O_Si_bridges": 40, "oxygens_on_one_Si": 16, "O_O_bonds": 0}, "structure_from_the_learned_potentials": {"cell_angstrom": [10.5, 10.5, 29.0], "elements": "Si O O O O Si Si O O O Si O Si O O Si Si O Si Si O O O O O O O Si O O Si O O O O O O O Si O Si Si O O Si O Si O O O O Si O O O O Si O O O Si O O Si O O Si O O Si Si Si O O O O Hf O O Hf Hf O O O O O Hf O O O O O Hf O O O Hf O O O O O O Hf O O Hf Hf Hf O O O O O Hf O O Hf Hf Hf O O Hf O O Hf O O O O Hf Hf O O Hf O Hf O Hf Hf O Hf Hf O O Mg O O Zr Mg O Zr O O Zr O Zr O O O Zr O O O Zr O", "tags": "1111101001001000110101010100110100111100100110101001001000011110010110111121112112111211121211222122111121221212211111122222212121221122221222221111111111111111111111", "positions_angstrom": [[1.426, 2.358, 12.751], [7.04, 9.131, 12.106], [8.744, 3.528, 13.348], [9.056, 0.098, 17.858], [0.296, 5.748, 12.876], [1.683, 9.349, 5.957], [9.246, 6.698, 9.654], [3.358, 4.165, 8.553], [4.925, 0.256, 5.715], [8.564, 7.943, 10.411], [9.61, 0.079, 6.141], [5.833, 0.377, 8.181], [4.042, 2.803, 11.355], [0.012, 7.313, 8.833], [5.95, 8.423, 5.385], [5.747, 9.278, 8.451], [8.297, 1.654, 9.983], [4.48, 4.36, 11.091], [7.364, 8.308, 6.229], [7.337, 2.954, 12.758], [2.105, 6.207, 7.8], [0.495, 3.405, 11.946], [8.967, 1.576, 5.963], [1.183, 0.879, 12.078], [4.511, 8.769, 7.506], [5.515, 8.892, 9.981], [7.072, 8.589, 7.813], [4.584, 9.181, 5.912], [7.842, 0.069, 10.048], [2.907, 2.913, 12.523], [1.116, 0.447, 8.262], [5.054, 1.717, 11.927], [8.209, 4.13, 6.654], [3.106, 8.949, 5.234], [7.273, 7.67, 19.626], [4.464, 5.124, 15.286], [7.596, 2.51, 11.163], [4.43, 9.239, 12.416], [8.014, 2.541, 6.885], [8.266, 6.064, 8.554], [10.039, 0.387, 16.556], [0.682, 6.831, 7.429], [0.907, 7.991, 6.35], [9.658, 9.927, 11.758], [5.604, 8.542, 11.558], [1.533, 2.036, 8.247], [8.261, 9.373, 11.065], [8.243, 2.182, 8.457], [1.622, 5.147, 10.344], [2.145, 10.183, 7.269], [6.48, 2.259, 6.478], [0.225, 0.379, 10.905], [10.131, 0.107, 7.699], [10.202, 5.732, 6.773], [6.885, 1.719, 13.731], [7.892, 6.78, 6.06], [8.597, 5.654, 7.004], [3.987, 2.076, 7.287], [8.492, 9.428, 5.822], [9.618, 5.462, 10.626], [4.256, 5.955, 11.346], [3.705, 6.49, 9.911], [9.895, 1.595, 10.276], [5.31, 1.259, 6.919], [0.48, 10.253, 5.263], [3.46, 2.121, 9.989], [3.064, 2.584, 8.485], [1.131, 10.253, 9.736], [5.289, 7.772, 14.508], [2.675, 5.5, 9.12], [5.638, 8.749, 15.745], [0.432, 4.97, 11.466], [4.255, 7.578, 19.344], [4.206, 2.486, 19.459], [2.255, 9.241, 21.952], [1.765, 5.67, 17.661], [7.581, 9.187, 18.411], [1.898, 8.162, 18.514], [9.253, 9.241, 21.951], [3.742, 9.315, 18.419], [2.39, 6.403, 19.537], [4.005, 8.915, 23.765], [2.161, 7.146, 15.465], [1.337, 3.163, 19.199], [0.521, 0.457, 20.063], [2.25, 1.269, 21.751], [0.472, 3.671, 17.513], [2.5, 3.296, 16.692], [3.983, 5.232, 20.091], [5.754, 3.99, 21.951], [9.137, 0.511, 15.232], [9.255, 3.993, 21.954], [5.739, 6.229, 19.619], [9.328, 5.235, 18.11], [4.004, 1.222, 23.705], [0.503, 6.474, 23.716], [4.006, 10.354, 22.234], [9.839, 6.759, 15.721], [7.504, 6.473, 23.71], [2.255, 3.993, 21.949], [0.519, 5.835, 20.129], [7.681, 10.444, 20.066], [3.925, 10.486, 20.13], [5.771, 1.357, 19.458], [0.507, 3.663, 23.764], [9.323, 7.83, 18.081], [5.754, 7.769, 23.341], [0.503, 10.356, 22.235], [7.58, 3.684, 18.105], [7.503, 3.663, 23.766], [2.794, 0.563, 17.794], [0.503, 8.917, 23.764], [9.252, 1.269, 21.754], [3.237, 10.227, 14.573], [2.586, 5.118, 15.832], [0.503, 1.668, 16.795], [9.367, 2.738, 18.344], [9.217, 1.283, 19.679], [9.134, 6.463, 19.654], [9.253, 7.769, 23.342], [9.255, 6.52, 21.757], [4.005, 6.473, 23.713], [5.753, 2.518, 23.34], [5.752, 1.268, 21.754], [0.504, 1.223, 23.707], [2.427, 1.584, 19.608], [7.502, 8.914, 23.765], [4.297, 8.707, 16.635], [5.752, 6.516, 21.757], [6.074, 10.218, 15.212], [9.254, 2.518, 23.34], [2.253, 7.77, 23.345], [4.225, 2.018, 14.944], [7.557, 5.184, 20.134], [0.504, 5.108, 22.242], [5.755, 9.24, 21.949], [4.005, 5.107, 22.24], [7.505, 1.222, 23.712], [0.737, 7.724, 16.816], [7.505, 5.105, 22.239], [2.253, 6.52, 21.76], [2.254, 2.518, 23.337], [7.505, 10.356, 22.238], [4.004, 3.664, 23.765], [0.654, 4.446, 15.441], [0.142, 10.395, 13.837], [6.931, 8.19, 16.65], [8.316, 4.236, 16.165], [2.585, 1.402, 15.847], [7.282, 1.305, 15.612], [5.648, 6.865, 11.653], [2.91, 8.328, 13.812], [7.383, 2.509, 19.846], [3.549, 6.302, 12.769], [8.052, 6.314, 16.587], [5.761, 10.063, 18.348], [4.943, 0.704, 13.686], [7.584, 6.113, 14.59], [6.299, 4.19, 12.931], [1.203, 1.842, 14.266], [9.555, 5.018, 14.338], [6.596, 2.089, 17.43], [1.201, 8.84, 13.358], [6.462, 5.489, 17.845], [5.677, 5.8, 13.926], [0.56, 9.634, 16.239]]}, "structure_after_r2SCAN": {"cell_angstrom": [10.5, 10.5, 29.0], "elements": "Si O O O O Si Si O O O Si O Si O O Si Si O Si Si O O O O O O O Si O O Si O O O O O O O Si O Si Si O O Si O Si O O O O Si O O O O Si O O O Si O O Si O O Si O O Si Si Si O O O O Hf O O Hf Hf O O O O O Hf O O O O O Hf O O O Hf O O O O O O Hf O O Hf Hf Hf O O O O O Hf O O Hf Hf Hf O O Hf O O Hf O O O O Hf Hf O O Hf O Hf O Hf Hf O Hf Hf O O Mg O O Zr Mg O Zr O O Zr O Zr O O O Zr O O O Zr O", "tags": "1111101001001000110101010100110100111100100110101001001000011110010110111121112112111211121211222122111121221212211111122222212121221122221222221111111111111111111111", "positions_angstrom": [[1.661, 2.34, 12.736], [7.168, 9.146, 12.085], [9.048, 3.474, 13.322], [9.617, 0.061, 17.825], [0.468, 5.764, 12.817], [1.683, 9.349, 5.957], [9.273, 6.65, 9.662], [3.358, 4.165, 8.553], [4.925, 0.256, 5.715], [8.623, 7.896, 10.445], [9.61, 0.079, 6.141], [5.833, 0.377, 8.181], [4.236, 2.753, 11.301], [0.012, 7.313, 8.833], [5.95, 8.423, 5.385], [5.747, 9.278, 8.451], [8.426, 1.629, 9.951], [4.705, 4.306, 11.046], [7.364, 8.308, 6.229], [7.639, 2.945, 12.718], [2.105, 6.207, 7.8], [0.696, 3.388, 11.966], [8.967, 1.576, 5.963], [1.319, 0.881, 12.048], [4.511, 8.769, 7.506], [5.581, 8.879, 9.974], [7.072, 8.589, 7.813], [4.584, 9.181, 5.912], [7.98, 0.045, 10.028], [3.122, 2.918, 12.475], [1.116, 0.447, 8.262], [5.244, 1.649, 11.854], [8.209, 4.13, 6.654], [3.106, 8.949, 5.234], [7.895, 7.611, 19.569], [4.975, 5.144, 15.236], [7.79, 2.514, 11.128], [4.613, 9.181, 12.386], [8.014, 2.541, 6.885], [8.266, 6.064, 8.554], [10.535, 0.365, 16.498], [0.682, 6.831, 7.429], [0.907, 7.991, 6.35], [9.806, 9.894, 11.736], [5.768, 8.492, 11.521], [1.533, 2.036, 8.247], [8.402, 9.36, 11.052], [8.243, 2.182, 8.457], [1.628, 5.123, 10.294], [2.145, 10.183, 7.269], [6.48, 2.259, 6.478], [0.348, 0.367, 10.894], [10.131, 0.107, 7.699], [10.202, 5.732, 6.773], [7.215, 1.681, 13.657], [7.892, 6.78, 6.06], [8.597, 5.654, 7.004], [3.987, 2.076, 7.287], [8.492, 9.428, 5.822], [9.654, 5.408, 10.629], [4.434, 5.887, 11.328], [3.755, 6.424, 9.944], [10.029, 1.574, 10.229], [5.31, 1.259, 6.919], [0.48, 10.253, 5.263], [3.545, 2.103, 9.964], [3.064, 2.584, 8.485], [1.22, 10.221, 9.713], [5.838, 7.799, 14.385], [2.675, 5.5, 9.12], [6.189, 8.716, 15.67], [0.501, 4.937, 11.446], [4.864, 7.527, 19.288], [4.832, 2.413, 19.429], [2.916, 9.169, 21.891], [2.342, 5.585, 17.595], [8.164, 9.139, 18.362], [2.492, 8.082, 18.434], [9.915, 9.169, 21.89], [4.318, 9.249, 18.35], [3.016, 6.323, 19.456], [4.667, 8.843, 23.704], [2.62, 7.104, 15.43], [1.966, 3.093, 19.131], [1.161, 0.378, 20.006], [2.912, 1.196, 21.69], [1.057, 3.644, 17.477], [3.022, 3.248, 16.587], [4.621, 5.174, 20.024], [6.416, 3.917, 21.89], [9.58, 0.518, 15.213], [9.916, 3.921, 21.893], [6.352, 6.201, 19.582], [9.927, 5.207, 18.042], [4.665, 1.15, 23.644], [1.165, 6.402, 23.654], [4.667, 10.282, 22.173], [10.337, 6.678, 15.7], [8.166, 6.401, 23.649], [2.917, 3.921, 21.888], [1.154, 5.764, 20.058], [8.316, 10.366, 20.018], [4.563, 10.41, 20.061], [6.39, 1.282, 19.407], [1.168, 3.591, 23.703], [9.931, 7.806, 18.057], [6.415, 7.697, 23.28], [1.165, 10.284, 22.174], [8.184, 3.636, 18.132], [8.164, 3.591, 23.705], [3.363, 0.498, 17.731], [1.165, 8.845, 23.703], [9.913, 1.197, 21.693], [3.651, 10.152, 14.61], [3.08, 5.072, 15.729], [1.029, 1.612, 16.763], [9.976, 2.719, 18.348], [9.856, 1.215, 19.628], [9.759, 6.408, 19.6], [9.915, 7.697, 23.28], [9.917, 6.448, 21.696], [4.667, 6.401, 23.652], [6.415, 2.445, 23.279], [6.413, 1.196, 21.693], [1.165, 1.151, 23.646], [3.053, 1.522, 19.552], [8.164, 8.842, 23.704], [4.881, 8.587, 16.598], [6.413, 6.444, 21.696], [6.53, 10.218, 15.177], [9.916, 2.446, 23.279], [2.915, 7.698, 23.284], [4.63, 1.984, 14.801], [8.199, 5.116, 20.066], [1.166, 5.036, 22.181], [6.417, 9.167, 21.888], [4.667, 5.035, 22.178], [8.166, 1.15, 23.65], [1.224, 7.692, 16.795], [8.166, 5.033, 22.178], [2.914, 6.448, 21.699], [2.916, 2.446, 23.276], [8.167, 10.284, 22.176], [4.666, 3.592, 23.704], [1.156, 4.39, 15.355], [0.498, 10.362, 13.813], [7.51, 8.169, 16.556], [8.858, 4.166, 16.152], [3.041, 1.331, 15.788], [7.711, 1.313, 15.555], [5.841, 6.821, 11.569], [3.234, 8.288, 13.791], [8.01, 2.424, 19.828], [3.806, 6.243, 12.788], [8.556, 6.272, 16.55], [6.361, 10.005, 18.278], [5.331, 0.625, 13.615], [8.029, 6.019, 14.587], [6.617, 4.186, 12.854], [1.578, 1.76, 14.243], [9.957, 4.895, 14.357], [7.182, 2.06, 17.422], [1.54, 8.821, 13.308], [7.044, 5.438, 17.82], [6.128, 5.822, 13.851], [1.013, 9.584, 16.156]]}, "run_times": ["melt and quench of 2 cells with the learned potential PET-MAD, 64 runs (166 atoms): 2,265 to 5,915 s each on 4 vCPUs (AMD EPYC, Intel Xeon).", "r²SCAN relaxation, 128 runs (166 atoms): 116 to 1,186 s each on 16 vCPUs (AMD EPYC, Intel Xeon).", "HSE06 single point, 4 runs (166 atoms): 663 to 795 s each on 16 vCPUs (AMD EPYC, Intel Xeon)."]}